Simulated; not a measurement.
{"material": "amorphous Ca₀.₉Hf₀.₁O₁.₁ on 4H-SiC", "family": "amorphous insulators on GaN and silicon carbide", "design": {"channel": "4H-SiC", "host": "Ca", "guest": "Hf", "share": 0.1, "nitrogen": 0}, "what": "one periodic stack of amorphous Ca₀.₉Hf₀.₁O₁.₁ and 4H-SiC(0001), with two interfaces", "formula": "Ca44Hf5C120H24O66Si120", "method": "Quenched from the melt with the learned potential PET-MAD, and partly relaxed in r²SCAN with the channel's inner planes held. The barriers use this stack's line-up, HSE06 edges for the channel, and dielectric-dependent PBE0 edges for the vibrating glass. The channel is two mirrored halves, whose backs are capped with hydrogen and face each other across a gap.", "check_against_measurements": {"summary": "Barriers for holes were compared with 18 photoemission values from three groups, mostly of simple oxides on GaN. A change of insulator within one group's values was 0.63 eV off, against 1.03 eV for predicting no change, but among the metal oxides alone it was hardly better than predicting no change. Barriers for electrons failed the same check (1.6 eV off, no better than no change), and oxynitrides, the interface's own dipole and the other properties are unchecked.", "properties": {"barrier for holes": {"bar": "missed, with an error in a change of 0.63 eV, where 0.5 was allowed and predicting no change gives 1.03", "least_change_taken_as_resolved": "0.65 eV"}}, "failed": {"barrier for electrons": "an error in a change of 1.63 eV, against a bar of 0.50 and 1.60 for predicting no change"}}, "known_limit": "Against 12 measured cases on GaN and SiC, ten of this method's conduction edges were within about 0.8 eV, as often high as low. MgO's was about 3 eV too low, and that of an oxide of Al and Ti 1.5 eV too high. So a change in the barrier for electrons between insulators was no better than predicting none.", "caveats": ["By our own rule, a cell is partly crystallised if its cations' strongest Bragg peak is over half a perfect crystal's. Glassy ones have 0.15 to 0.4 of it, and some lie between.", "The hybrid's gaps of these glasses can miss those of real films by about 2 eV either way. Silica's is 9.9 eV against a measured 8.9 (Afanas'ev and Stesmans, 2000), and MgO's barriers on GaN are 2.3 eV for holes and 0.1 for electrons, against a measured 1.2 and 2.8 (Supardan and colleagues, 2019)."], "quench_ps": 13.8, "partly_crystallised": false, "strongest_bragg_peak_of_the_cations": 0.486, "barriers_ev": {"electrons": -1.949, "holes": 3.728}, "r2scan_gap_at_one_k_point_ev": 0.091, "largest_force_left_ev_angstrom": 0.043, "structure_from_learned_potential": {"lattice_angstrom": [[9.228, 5.328, 0.0], [-9.228, 5.328, 0.0], [0.0, 0.0, 52.371]], "sites_fractional": [["Si", 0.9897, 0.4965, 0.5248], ["Si", 0.1758, 0.831, 0.524], ["Si", 0.0022, 0.0011, 0.5244], ["Si", 0.1717, 0.3436, 0.5241], ["Si", 0.3354, 0.6668, 0.5239], ["Si", 0.3253, 0.1611, 0.524], ["Si", 0.5076, 0.4955, 0.5239], ["Si", 0.6589, 0.8274, 0.524], ["Si", 0.5065, 0.0074, 0.5235], ["Si", 0.6656, 0.3312, 0.524], ["Si", 0.8396, 0.6793, 0.5236], ["Si", 0.8427, 0.1636, 0.5238], ["C", 0.1644, 0.6601, 0.5119], ["C", 0.3363, 0.0007, 0.5113], ["C", 0.1645, 0.1706, 0.5117], ["C", 0.3417, 0.5034, 0.5117], ["C", 0.4982, 0.8355, 0.5113], ["C", 0.4975, 0.3264, 0.5115], ["C", 0.6677, 0.6666, 0.5112], ["C", 0.8318, 0.9931, 0.5116], ["C", 0.6753, 0.17, 0.5116], ["C", 0.8294, 0.5033, 0.5119], ["C", 0.0098, 0.8385, 0.5116], ["C", 0.0015, 0.336, 0.5116], ["Si", 0.1659, 0.6651, 0.4758], ["Si", 0.3337, 0.0001, 0.4755], ["Si", 0.166, 0.1674, 0.4757], ["Si", 0.335, 0.5006, 0.4757], ["Si", 0.4995, 0.8337, 0.4755], ["Si", 0.4994, 0.3319, 0.4756], ["Si", 0.6667, 0.6666, 0.4755], ["Si", 0.8329, 0.9985, 0.4757], ["Si", 0.6684, 0.1674, 0.4756], ["Si", 0.8325, 0.5006, 0.4758], ["Si", 0.002, 0.8345, 0.4756], ["Si", 0.0002, 0.334, 0.4757], ["C", 0.1667, 0.5, 0.4633], ["C", 0.3333, 0.8333, 0.4633], ["C", 0.1667, 1.0, 0.4633], ["C", 0.3333, 0.3333, 0.4633], ["C", 0.5, 0.6667, 0.4633], ["C", 0.5, 0.1667, 0.4633], ["C", 0.6667, 0.5, 0.4633], ["C", 0.8333, 0.8333, 0.4633], ["C", 0.6667, 1.0, 0.4633], ["C", 0.8333, 0.3333, 0.4633], ["C", 0.0, 0.6667, 0.4633], ["C", 0.0, 0.1667, 0.4633], ["Si", 0.1667, 0.5, 0.4271], ["Si", 0.3333, 0.8333, 0.4271], ["Si", 0.1667, 1.0, 0.4271], ["Si", 0.3333, 0.3333, 0.4271], ["Si", 0.5, 0.6667, 0.4271], ["Si", 0.5, 0.1667, 0.4271], ["Si", 0.6667, 0.5, 0.4271], ["Si", 0.8333, 0.8333, 0.4271], ["Si", 0.6667, 1.0, 0.4271], ["Si", 0.8333, 0.3333, 0.4271], ["Si", 0.0, 0.6667, 0.4271], ["Si", 0.0, 0.1667, 0.4271], ["C", 0.1667, 0.6667, 0.4151], ["C", 0.3333, 0.0, 0.4151], ["C", 0.1667, 0.1667, 0.4151], ["C", 0.3333, 0.5, 0.4151], ["C", 0.5, 0.8333, 0.4151], ["C", 0.5, 0.3333, 0.4151], ["C", 0.6667, 0.6667, 0.4151], ["C", 0.8333, 0.0, 0.4151], ["C", 0.6667, 0.1667, 0.4151], ["C", 0.8333, 0.5, 0.4151], ["C", 0.0, 0.8333, 0.4151], ["C", 0.0, 0.3333, 0.4151], ["Si", 0.1667, 0.6667, 0.379], ["Si", 0.3333, 0.0, 0.379], ["Si", 0.1667, 0.1667, 0.379], ["Si", 0.3333, 0.5, 0.379], ["Si", 0.5, 0.8333, 0.379], ["Si", 0.5, 0.3333, 0.379], ["Si", 0.6667, 0.6667, 0.379], ["Si", 0.8333, 0.0, 0.379], ["Si", 0.6667, 0.1667, 0.379], ["Si", 0.8333, 0.5, 0.379], ["Si", 0.0, 0.8333, 0.379], ["Si", 0.0, 0.3333, 0.379], ["C", 1.0, 0.5, 0.3671], ["C", 0.1667, 0.8333, 0.3671], ["C", 0.0, 0.0, 0.3671], ["C", 0.1667, 0.3333, 0.3671], ["C", 0.3333, 0.6667, 0.3671], ["C", 0.3333, 0.1667, 0.3671], ["C", 0.5, 0.5, 0.3671], ["C", 0.6667, 0.8333, 0.3671], ["C", 0.5, 1.0, 0.3671], ["C", 0.6667, 0.3333, 0.3671], ["C", 0.8333, 0.6667, 0.3671], ["C", 0.8333, 0.1667, 0.3671], ["Si", 1.0, 0.5, 0.331], ["Si", 0.1667, 0.8333, 0.331], ["Si", 0.0, 0.0, 0.331], ["Si", 0.1667, 0.3333, 0.331], ["Si", 0.3333, 0.6667, 0.331], ["Si", 0.3333, 0.1667, 0.331], ["Si", 0.5, 0.5, 0.331], ["Si", 0.6667, 0.8333, 0.331], ["Si", 0.5, 1.0, 0.331], ["Si", 0.6667, 0.3333, 0.331], ["Si", 0.8333, 0.6667, 0.331], ["Si", 0.8333, 0.1667, 0.331], ["C", 0.1667, 0.6667, 0.3189], ["C", 0.3333, 0.0, 0.3189], ["C", 0.1667, 0.1667, 0.3189], ["C", 0.3333, 0.5, 0.3189], ["C", 0.5, 0.8333, 0.3189], ["C", 0.5, 0.3333, 0.3189], ["C", 0.6667, 0.6667, 0.3189], ["C", 0.8333, 0.0, 0.3189], ["C", 0.6667, 0.1667, 0.3189], ["C", 0.8333, 0.5, 0.3189], ["C", 0.0, 0.8333, 0.3189], ["C", 0.0, 0.3333, 0.3189], ["H", 0.1667, 0.6667, 0.2985], ["H", 0.3333, 0.0, 0.2985], ["H", 0.1667, 0.1667, 0.2985], ["H", 0.3333, 0.5, 0.2985], ["H", 0.5, 0.8333, 0.2985], ["H", 0.5, 0.3333, 0.2985], ["H", 0.6667, 0.6667, 0.2985], ["H", 0.8333, 0.0, 0.2985], ["H", 0.6667, 0.1667, 0.2985], ["H", 0.8333, 0.5, 0.2985], ["H", 0.0, 0.8333, 0.2985], ["H", 0.0, 0.3333, 0.2985], ["Si", 0.0019, 0.5021, 0.0022], ["Si", 0.1672, 0.8325, 0.9988], ["Si", 0.9982, 0.9976, 0.9987], ["Si", 0.1685, 0.3403, 0.9978], ["Si", 0.3375, 0.6712, 0.9993], ["Si", 0.3346, 0.1695, 0.9985], ["Si", 0.5003, 0.5031, 0.0002], ["Si", 0.6695, 0.8347, 0.9997], ["Si", 0.5048, 0.0025, 0.9993], ["Si", 0.666, 0.3351, 0.0007], ["Si", 0.8301, 0.6632, 0.9987], ["Si", 0.8377, 0.1735, 0.0005], ["C", 0.1697, 0.6693, 0.0121], ["C", 0.335, 0.0019, 0.0108], ["C", 0.1668, 0.1692, 0.0102], ["C", 0.3333, 0.5026, 0.0118], ["C", 0.5028, 0.836, 0.0119], ["C", 0.4995, 0.3343, 0.0118], ["C", 0.6677, 0.6682, 0.0122], ["C", 0.8351, 0.0036, 0.0115], ["C", 0.6687, 0.1697, 0.0122], ["C", 0.8328, 0.4998, 0.0126], ["C", 0.9995, 0.832, 0.0112], ["C", 0.0034, 0.3358, 0.0127], ["Si", 0.1677, 0.6676, 0.048], ["Si", 0.3333, 0.0003, 0.0473], ["Si", 0.1667, 0.1672, 0.047], ["Si", 0.3329, 0.5003, 0.0477], ["Si", 0.5004, 0.8335, 0.0478], ["Si", 0.4995, 0.3332, 0.0479], ["Si", 0.667, 0.6671, 0.0479], ["Si", 0.8337, 0.0005, 0.0477], ["Si", 0.6669, 0.167, 0.0481], ["Si", 0.8329, 0.5002, 0.0483], ["Si", 0.9998, 0.8331, 0.0474], ["Si", 0.001, 0.3334, 0.0483], ["C", 0.1667, 0.5, 0.06], ["C", 0.3333, 0.8333, 0.06], ["C", 0.1667, 1.0, 0.06], ["C", 0.3333, 0.3333, 0.06], ["C", 0.5, 0.6667, 0.06], ["C", 0.5, 0.1667, 0.06], ["C", 0.6667, 0.5, 0.06], ["C", 0.8333, 0.8333, 0.06], ["C", 0.6667, 1.0, 0.06], ["C", 0.8333, 0.3333, 0.06], ["C", 0.0, 0.6667, 0.06], ["C", 0.0, 0.1667, 0.06], ["Si", 0.1667, 0.5, 0.0962], ["Si", 0.3333, 0.8333, 0.0962], ["Si", 0.1667, 1.0, 0.0962], ["Si", 0.3333, 0.3333, 0.0962], ["Si", 0.5, 0.6667, 0.0962], ["Si", 0.5, 0.1667, 0.0962], ["Si", 0.6667, 0.5, 0.0962], ["Si", 0.8333, 0.8333, 0.0962], ["Si", 0.6667, 1.0, 0.0962], ["Si", 0.8333, 0.3333, 0.0962], ["Si", 0.0, 0.6667, 0.0962], ["Si", 0.0, 0.1667, 0.0962], ["C", 0.1667, 0.6667, 0.1082], ["C", 0.3333, 0.0, 0.1082], ["C", 0.1667, 0.1667, 0.1082], ["C", 0.3333, 0.5, 0.1082], ["C", 0.5, 0.8333, 0.1082], ["C", 0.5, 0.3333, 0.1082], ["C", 0.6667, 0.6667, 0.1082], ["C", 0.8333, 0.0, 0.1082], ["C", 0.6667, 0.1667, 0.1082], ["C", 0.8333, 0.5, 0.1082], ["C", 0.0, 0.8333, 0.1082], ["C", 0.0, 0.3333, 0.1082], ["Si", 0.1667, 0.6667, 0.1442], ["Si", 0.3333, 0.0, 0.1442], ["Si", 0.1667, 0.1667, 0.1442], ["Si", 0.3333, 0.5, 0.1442], ["Si", 0.5, 0.8333, 0.1442], ["Si", 0.5, 0.3333, 0.1442], ["Si", 0.6667, 0.6667, 0.1442], ["Si", 0.8333, 0.0, 0.1442], ["Si", 0.6667, 0.1667, 0.1442], ["Si", 0.8333, 0.5, 0.1442], ["Si", 0.0, 0.8333, 0.1442], ["Si", 0.0, 0.3333, 0.1442], ["C", 1.0, 0.5, 0.1561], ["C", 0.1667, 0.8333, 0.1561], ["C", 0.0, 0.0, 0.1561], ["C", 0.1667, 0.3333, 0.1561], ["C", 0.3333, 0.6667, 0.1561], ["C", 0.3333, 0.1667, 0.1561], ["C", 0.5, 0.5, 0.1561], ["C", 0.6667, 0.8333, 0.1561], ["C", 0.5, 1.0, 0.1561], ["C", 0.6667, 0.3333, 0.1561], ["C", 0.8333, 0.6667, 0.1561], ["C", 0.8333, 0.1667, 0.1561], ["Si", 1.0, 0.5, 0.1923], ["Si", 0.1667, 0.8333, 0.1923], ["Si", 0.0, 0.0, 0.1923], ["Si", 0.1667, 0.3333, 0.1923], ["Si", 0.3333, 0.6667, 0.1923], ["Si", 0.3333, 0.1667, 0.1923], ["Si", 0.5, 0.5, 0.1923], ["Si", 0.6667, 0.8333, 0.1923], ["Si", 0.5, 1.0, 0.1923], ["Si", 0.6667, 0.3333, 0.1923], ["Si", 0.8333, 0.6667, 0.1923], ["Si", 0.8333, 0.1667, 0.1923], ["C", 0.1667, 0.6667, 0.2044], ["C", 0.3333, 0.0, 0.2044], ["C", 0.1667, 0.1667, 0.2044], ["C", 0.3333, 0.5, 0.2044], ["C", 0.5, 0.8333, 0.2044], ["C", 0.5, 0.3333, 0.2044], ["C", 0.6667, 0.6667, 0.2044], ["C", 0.8333, 0.0, 0.2044], ["C", 0.6667, 0.1667, 0.2044], ["C", 0.8333, 0.5, 0.2044], ["C", 0.0, 0.8333, 0.2044], ["C", 0.0, 0.3333, 0.2044], ["H", 0.1667, 0.6667, 0.2248], ["H", 0.3333, 0.0, 0.2248], ["H", 0.1667, 0.1667, 0.2248], ["H", 0.3333, 0.5, 0.2248], ["H", 0.5, 0.8333, 0.2248], ["H", 0.5, 0.3333, 0.2248], ["H", 0.6667, 0.6667, 0.2248], ["H", 0.8333, 0.0, 0.2248], ["H", 0.6667, 0.1667, 0.2248], ["H", 0.8333, 0.5, 0.2248], ["H", 0.0, 0.8333, 0.2248], ["H", 0.0, 0.3333, 0.2248], ["O", 0.1619, 0.9921, 0.9192], ["O", 0.894, 0.1059, 0.6115], ["O", 0.1203, 0.8889, 0.6598], ["Ca", 0.8821, 0.7701, 0.6913], ["Ca", 0.5911, 0.115, 0.8324], ["Ca", 0.8921, 0.4497, 0.691], ["O", 0.2189, 0.7636, 0.612], ["O", 0.7865, 0.5517, 0.6637], ["Ca", 0.3345, 0.6558, 0.636], ["O", 0.9596, 0.4875, 0.5558], ["O", 0.207, 0.5765, 0.8059], ["O", 0.0359, 0.978, 0.7161], ["Ca", 0.0091, 0.316, 0.6383], ["Ca", 0.9505, 0.3835, 0.8882], ["O", 0.6624, 0.3013, 0.7142], ["O", 0.3438, 0.6767, 0.9681], ["O", 0.5235, 0.0291, 0.5544], ["Ca", 0.6526, 0.3231, 0.6396], ["Ca", 0.3702, 0.9532, 0.7817], ["O", 0.3399, 0.1764, 0.9668], ["O", 0.5316, 0.925, 0.9076], ["Hf", 0.4049, 0.6841, 0.814], ["O", 0.3246, 0.9883, 0.7101], ["O", 0.6733, 0.8361, 0.9687], ["Ca", 0.0995, 0.2015, 0.5814], ["O", 0.2379, 0.0527, 0.7589], ["O", 0.9984, 0.4941, 0.971], ["Ca", 0.1691, 0.5529, 0.9418], ["Ca", 0.6295, 0.7963, 0.7432], ["Ca", 0.5563, 0.4489, 0.6927], ["O", 0.5274, 0.4823, 0.5548], ["O", 0.0036, 0.0023, 0.5558], ["O", 0.5706, 0.4442, 0.6116], ["Ca", 0.1474, 0.1617, 0.9448], ["O", 0.1649, 0.3514, 0.9666], ["O", 0.842, 0.1948, 0.969], ["Ca", 0.4035, 0.8609, 0.5805], ["Ca", 0.676, 0.6631, 0.6344], ["Ca", 0.5164, 0.3686, 0.9411], ["O", 0.8651, 0.1534, 0.5544], ["O", 0.2245, 0.2808, 0.8788], ["O", 0.2203, 0.4395, 0.6119], ["Ca", 0.1318, 0.1794, 0.7394], ["Ca", 0.4588, 0.2107, 0.7402], ["Ca", 0.2864, 0.1125, 0.8864], ["O", 0.229, 0.7804, 0.7552], ["O", 0.1691, 0.8262, 0.9676], ["O", 0.2973, 0.143, 0.5546], ["O", 0.7435, 0.2302, 0.8646], ["Hf", 0.8354, 0.3589, 0.9485], ["O", 0.6603, 0.3245, 0.5556], ["O", 0.557, 0.7717, 0.612], ["Ca", 0.5122, 0.6679, 0.9444], ["Ca", 0.2181, 0.4145, 0.69], ["O", 0.6309, 0.8069, 0.5547], ["O", 0.3305, 0.3045, 0.715], ["Ca", 0.7571, 0.5315, 0.5773], ["O", 0.4498, 0.8837, 0.8202], ["O", 0.033, 0.7021, 0.7109], ["O", 0.6681, 0.3377, 0.9685], ["O", 0.2255, 0.1132, 0.6106], ["Ca", 0.3833, 0.8014, 0.8737], ["Ca", 0.4616, 0.5928, 0.58], ["O", 0.1164, 0.5405, 0.6662], ["Ca", 0.8037, 0.8973, 0.5809], ["Ca", 0.3411, 0.3365, 0.6345], ["Ca", 0.5757, 0.782, 0.6839], ["Ca", 0.9879, 0.7997, 0.9433], ["O", 0.0072, 0.2921, 0.7225], ["O", 0.4911, 0.1968, 0.9125], ["O", 0.5197, 0.0094, 0.9684], ["O", 0.3386, 0.6676, 0.5554], ["Ca", 0.691, 0.0089, 0.9445], ["Ca", 0.0075, 0.6854, 0.6355], ["Ca", 0.6714, 0.9981, 0.6336], ["O", 0.4694, 0.511, 0.9117], ["O", 0.7828, 0.2146, 0.9184], ["O", 0.6529, 0.6749, 0.7123], ["Ca", 0.0019, 0.9967, 0.636], ["O", 0.8204, 0.6457, 0.9682], ["O", 0.7877, 0.2205, 0.6638], ["O", 0.8527, 0.7132, 0.5543], ["O", 0.4384, 0.5456, 0.6647], ["O", 0.4973, 0.5033, 0.9695], ["O", 0.5763, 0.141, 0.7707], ["O", 0.8947, 0.7782, 0.611], ["O", 0.6722, 0.9848, 0.716], ["Ca", 0.1427, 0.54, 0.5788], ["O", 0.1987, 0.8227, 0.5547], ["O", 0.9914, 0.9874, 0.9676], ["O", 0.4393, 0.0355, 0.8664], ["O", 0.9494, 0.5063, 0.9219], ["O", 0.4643, 0.6892, 0.7773], ["Ca", 0.3473, 0.9969, 0.9433], ["Hf", 0.1562, 0.884, 0.7328], ["Ca", 0.337, 0.001, 0.6331], ["Ca", 0.5572, 0.0954, 0.6879], ["Ca", 0.2219, 0.7765, 0.6824], ["Ca", 0.7512, 0.1938, 0.7402], ["O", 0.5594, 0.1174, 0.6115], ["Ca", 0.4593, 0.2431, 0.5822], ["Ca", 0.7225, 0.1836, 0.5773], ["O", 0.1828, 0.374, 0.5548], ["O", 0.221, 0.5613, 0.8955], ["Hf", 0.3447, 0.4858, 0.8826], ["O", 0.7893, 0.8903, 0.6631], ["O", 0.4472, 0.2161, 0.6621], ["O", 0.4489, 0.8806, 0.6628], ["Ca", 0.1005, 0.8993, 0.5803], ["Ca", 0.8875, 0.0999, 0.6905], ["O", 0.1107, 0.2157, 0.6642], ["Ca", 0.2168, 0.5814, 0.7644], ["Ca", 0.2327, 0.1083, 0.6847], ["O", 0.4219, 0.627, 0.8517], ["Hf", 0.6029, 0.1263, 0.8938]]}, "structure_after_r2scan": {"lattice_angstrom": [[9.228, 5.328, 0.0], [-9.228, 5.328, 0.0], [0.0, 0.0, 52.371]], "sites_fractional": [["Si", 0.9899, 0.4972, 0.5248], ["Si", 0.1733, 0.8334, 0.5232], ["Si", 0.0021, 0.9979, 0.5236], ["Si", 0.1687, 0.3392, 0.5235], ["Si", 0.33, 0.6644, 0.5235], ["Si", 0.3271, 0.1658, 0.5233], ["Si", 0.5058, 0.4954, 0.5234], ["Si", 0.6562, 0.8253, 0.5232], ["Si", 0.502, 0.0046, 0.5236], ["Si", 0.6639, 0.3291, 0.524], ["Si", 0.836, 0.674, 0.5231], ["Si", 0.8395, 0.1617, 0.5237], ["C", 0.1624, 0.6614, 0.5118], ["C", 0.335, 0.0025, 0.5113], ["C", 0.163, 0.1684, 0.5113], ["C", 0.3387, 0.5017, 0.5118], ["C", 0.495, 0.8336, 0.5116], ["C", 0.4982, 0.3277, 0.5112], ["C", 0.6662, 0.6657, 0.511], ["C", 0.8307, 0.992, 0.5119], ["C", 0.672, 0.167, 0.512], ["C", 0.8278, 0.5003, 0.5121], ["C", 0.0059, 0.8349, 0.5113], ["C", 0.9992, 0.3344, 0.5119], ["Si", 0.1655, 0.6653, 0.4756], ["Si", 0.3338, 0.0006, 0.4754], ["Si", 0.1657, 0.1669, 0.4754], ["Si", 0.3346, 0.5005, 0.4755], ["Si", 0.4988, 0.8334, 0.4754], ["Si", 0.4998, 0.3322, 0.4753], ["Si", 0.6666, 0.6665, 0.4752], ["Si", 0.8329, 0.9982, 0.4755], ["Si", 0.6679, 0.167, 0.4756], ["Si", 0.8321, 0.4999, 0.4756], ["Si", 0.0013, 0.8338, 0.4753], ["Si", 0.9997, 0.3338, 0.4756], ["C", 0.1667, 0.5, 0.4633], ["C", 0.3333, 0.8333, 0.4633], ["C", 0.1667, 1.0, 0.4633], ["C", 0.3333, 0.3333, 0.4633], ["C", 0.5, 0.6667, 0.4633], ["C", 0.5, 0.1667, 0.4633], ["C", 0.6667, 0.5, 0.4633], ["C", 0.8333, 0.8333, 0.4633], ["C", 0.6667, 1.0, 0.4633], ["C", 0.8333, 0.3333, 0.4633], ["C", 0.0, 0.6667, 0.4633], ["C", 0.0, 0.1667, 0.4633], ["Si", 0.1667, 0.5, 0.4271], ["Si", 0.3333, 0.8333, 0.4271], ["Si", 0.1667, 1.0, 0.4271], ["Si", 0.3333, 0.3333, 0.4271], ["Si", 0.5, 0.6667, 0.4271], ["Si", 0.5, 0.1667, 0.4271], ["Si", 0.6667, 0.5, 0.4271], ["Si", 0.8333, 0.8333, 0.4271], ["Si", 0.6667, 1.0, 0.4271], ["Si", 0.8333, 0.3333, 0.4271], ["Si", 0.0, 0.6667, 0.4271], ["Si", 0.0, 0.1667, 0.4271], ["C", 0.1667, 0.6667, 0.4151], ["C", 0.3333, 0.0, 0.4151], ["C", 0.1667, 0.1667, 0.4151], ["C", 0.3333, 0.5, 0.4151], ["C", 0.5, 0.8333, 0.4151], ["C", 0.5, 0.3333, 0.4151], ["C", 0.6667, 0.6667, 0.4151], ["C", 0.8333, 0.0, 0.4151], ["C", 0.6667, 0.1667, 0.4151], ["C", 0.8333, 0.5, 0.4151], ["C", 0.0, 0.8333, 0.4151], ["C", 0.0, 0.3333, 0.4151], ["Si", 0.1667, 0.6667, 0.379], ["Si", 0.3333, 0.0, 0.379], ["Si", 0.1667, 0.1667, 0.379], ["Si", 0.3333, 0.5, 0.379], ["Si", 0.5, 0.8333, 0.379], ["Si", 0.5, 0.3333, 0.379], ["Si", 0.6667, 0.6667, 0.379], ["Si", 0.8333, 0.0, 0.379], ["Si", 0.6667, 0.1667, 0.379], ["Si", 0.8333, 0.5, 0.379], ["Si", 0.0, 0.8333, 0.379], ["Si", 0.0, 0.3333, 0.379], ["C", 1.0, 0.5, 0.3671], ["C", 0.1667, 0.8333, 0.3671], ["C", 0.0, 0.0, 0.3671], ["C", 0.1667, 0.3333, 0.3671], ["C", 0.3333, 0.6667, 0.3671], ["C", 0.3333, 0.1667, 0.3671], ["C", 0.5, 0.5, 0.3671], ["C", 0.6667, 0.8333, 0.3671], ["C", 0.5, 1.0, 0.3671], ["C", 0.6667, 0.3333, 0.3671], ["C", 0.8333, 0.6667, 0.3671], ["C", 0.8333, 0.1667, 0.3671], ["Si", 1.0, 0.5, 0.331], ["Si", 0.1667, 0.8333, 0.331], ["Si", 0.0, 0.0, 0.331], ["Si", 0.1667, 0.3333, 0.331], ["Si", 0.3333, 0.6667, 0.331], ["Si", 0.3333, 0.1667, 0.331], ["Si", 0.5, 0.5, 0.331], ["Si", 0.6667, 0.8333, 0.331], ["Si", 0.5, 1.0, 0.331], ["Si", 0.6667, 0.3333, 0.331], ["Si", 0.8333, 0.6667, 0.331], ["Si", 0.8333, 0.1667, 0.331], ["C", 0.1667, 0.6667, 0.3189], ["C", 0.3333, 0.0, 0.3189], ["C", 0.1667, 0.1667, 0.3189], ["C", 0.3333, 0.5, 0.3189], ["C", 0.5, 0.8333, 0.3189], ["C", 0.5, 0.3333, 0.3189], ["C", 0.6667, 0.6667, 0.3189], ["C", 0.8333, 0.0, 0.3189], ["C", 0.6667, 0.1667, 0.3189], ["C", 0.8333, 0.5, 0.3189], ["C", 0.0, 0.8333, 0.3189], ["C", 0.0, 0.3333, 0.3189], ["H", 0.1667, 0.6667, 0.2985], ["H", 0.3333, 0.0, 0.2985], ["H", 0.1667, 0.1667, 0.2985], ["H", 0.3333, 0.5, 0.2985], ["H", 0.5, 0.8333, 0.2985], ["H", 0.5, 0.3333, 0.2985], ["H", 0.6667, 0.6667, 0.2985], ["H", 0.8333, 0.0, 0.2985], ["H", 0.6667, 0.1667, 0.2985], ["H", 0.8333, 0.5, 0.2985], ["H", 0.0, 0.8333, 0.2985], ["H", 0.0, 0.3333, 0.2985], ["Si", 0.0007, 0.5004, 0.0023], ["Si", 0.1649, 0.8307, 0.9985], ["Si", 0.9988, 0.0007, 0.9992], ["Si", 0.1676, 0.3397, 0.9987], ["Si", 0.3349, 0.6686, 0.9998], ["Si", 0.3343, 0.1703, 0.9987], ["Si", 0.4987, 0.5014, 0.0006], ["Si", 0.6666, 0.8304, 0.9993], ["Si", 0.5025, 0.0003, 0.9994], ["Si", 0.6685, 0.3337, 0.0007], ["Si", 0.8286, 0.6614, 0.9985], ["Si", 0.8364, 0.1692, 0.0009], ["C", 0.1678, 0.6683, 0.012], ["C", 0.3328, 0.0004, 0.0103], ["C", 0.167, 0.1691, 0.0108], ["C", 0.333, 0.5018, 0.0122], ["C", 0.5016, 0.8343, 0.0118], ["C", 0.501, 0.3336, 0.0115], ["C", 0.6668, 0.6661, 0.012], ["C", 0.8327, 0.9998, 0.0114], ["C", 0.6676, 0.1671, 0.012], ["C", 0.8328, 0.4995, 0.0124], ["C", 0.9985, 0.8319, 0.0106], ["C", 0.001, 0.3339, 0.0128], ["Si", 0.1673, 0.6675, 0.048], ["Si", 0.3328, 0.9999, 0.0473], ["Si", 0.1669, 0.1673, 0.0473], ["Si", 0.3331, 0.5004, 0.0479], ["Si", 0.5004, 0.8334, 0.0478], ["Si", 0.5001, 0.3332, 0.0479], ["Si", 0.6669, 0.6669, 0.0478], ["Si", 0.8331, 0.9997, 0.0478], ["Si", 0.6668, 0.1667, 0.0481], ["Si", 0.8328, 0.5001, 0.0482], ["Si", 0.9997, 0.8329, 0.0473], ["Si", 0.0005, 0.3331, 0.0484], ["C", 0.1667, 0.5, 0.06], ["C", 0.3333, 0.8333, 0.06], ["C", 0.1667, 1.0, 0.06], ["C", 0.3333, 0.3333, 0.06], ["C", 0.5, 0.6667, 0.06], ["C", 0.5, 0.1667, 0.06], ["C", 0.6667, 0.5, 0.06], ["C", 0.8333, 0.8333, 0.06], ["C", 0.6667, 1.0, 0.06], ["C", 0.8333, 0.3333, 0.06], ["C", 0.0, 0.6667, 0.06], ["C", 0.0, 0.1667, 0.06], ["Si", 0.1667, 0.5, 0.0962], ["Si", 0.3333, 0.8333, 0.0962], ["Si", 0.1667, 1.0, 0.0962], ["Si", 0.3333, 0.3333, 0.0962], ["Si", 0.5, 0.6667, 0.0962], ["Si", 0.5, 0.1667, 0.0962], ["Si", 0.6667, 0.5, 0.0962], ["Si", 0.8333, 0.8333, 0.0962], ["Si", 0.6667, 1.0, 0.0962], ["Si", 0.8333, 0.3333, 0.0962], ["Si", 0.0, 0.6667, 0.0962], ["Si", 0.0, 0.1667, 0.0962], ["C", 0.1667, 0.6667, 0.1082], ["C", 0.3333, 0.0, 0.1082], ["C", 0.1667, 0.1667, 0.1082], ["C", 0.3333, 0.5, 0.1082], ["C", 0.5, 0.8333, 0.1082], ["C", 0.5, 0.3333, 0.1082], ["C", 0.6667, 0.6667, 0.1082], ["C", 0.8333, 0.0, 0.1082], ["C", 0.6667, 0.1667, 0.1082], ["C", 0.8333, 0.5, 0.1082], ["C", 0.0, 0.8333, 0.1082], ["C", 0.0, 0.3333, 0.1082], ["Si", 0.1667, 0.6667, 0.1442], ["Si", 0.3333, 0.0, 0.1442], ["Si", 0.1667, 0.1667, 0.1442], ["Si", 0.3333, 0.5, 0.1442], ["Si", 0.5, 0.8333, 0.1442], ["Si", 0.5, 0.3333, 0.1442], ["Si", 0.6667, 0.6667, 0.1442], ["Si", 0.8333, 0.0, 0.1442], ["Si", 0.6667, 0.1667, 0.1442], ["Si", 0.8333, 0.5, 0.1442], ["Si", 0.0, 0.8333, 0.1442], ["Si", 0.0, 0.3333, 0.1442], ["C", 1.0, 0.5, 0.1561], ["C", 0.1667, 0.8333, 0.1561], ["C", 0.0, 0.0, 0.1561], ["C", 0.1667, 0.3333, 0.1561], ["C", 0.3333, 0.6667, 0.1561], ["C", 0.3333, 0.1667, 0.1561], ["C", 0.5, 0.5, 0.1561], ["C", 0.6667, 0.8333, 0.1561], ["C", 0.5, 1.0, 0.1561], ["C", 0.6667, 0.3333, 0.1561], ["C", 0.8333, 0.6667, 0.1561], ["C", 0.8333, 0.1667, 0.1561], ["Si", 1.0, 0.5, 0.1923], ["Si", 0.1667, 0.8333, 0.1923], ["Si", 0.0, 0.0, 0.1923], ["Si", 0.1667, 0.3333, 0.1923], ["Si", 0.3333, 0.6667, 0.1923], ["Si", 0.3333, 0.1667, 0.1923], ["Si", 0.5, 0.5, 0.1923], ["Si", 0.6667, 0.8333, 0.1923], ["Si", 0.5, 1.0, 0.1923], ["Si", 0.6667, 0.3333, 0.1923], ["Si", 0.8333, 0.6667, 0.1923], ["Si", 0.8333, 0.1667, 0.1923], ["C", 0.1667, 0.6667, 0.2044], ["C", 0.3333, 0.0, 0.2044], ["C", 0.1667, 0.1667, 0.2044], ["C", 0.3333, 0.5, 0.2044], ["C", 0.5, 0.8333, 0.2044], ["C", 0.5, 0.3333, 0.2044], ["C", 0.6667, 0.6667, 0.2044], ["C", 0.8333, 0.0, 0.2044], ["C", 0.6667, 0.1667, 0.2044], ["C", 0.8333, 0.5, 0.2044], ["C", 0.0, 0.8333, 0.2044], ["C", 0.0, 0.3333, 0.2044], ["H", 0.1667, 0.6667, 0.2248], ["H", 0.3333, 0.0, 0.2248], ["H", 0.1667, 0.1667, 0.2248], ["H", 0.3333, 0.5, 0.2248], ["H", 0.5, 0.8333, 0.2248], ["H", 0.5, 0.3333, 0.2248], ["H", 0.6667, 0.6667, 0.2248], ["H", 0.8333, 0.0, 0.2248], ["H", 0.6667, 0.1667, 0.2248], ["H", 0.8333, 0.5, 0.2248], ["H", 0.0, 0.8333, 0.2248], ["H", 0.0, 0.3333, 0.2248], ["O", 0.1581, 0.997, 0.9186], ["O", 0.8635, 0.0665, 0.6138], ["O", 0.0917, 0.8443, 0.6612], ["Ca", 0.8546, 0.7255, 0.6925], ["Ca", 0.5808, 0.1068, 0.8336], ["Ca", 0.8627, 0.4005, 0.692], ["O", 0.1905, 0.7193, 0.6128], ["O", 0.7592, 0.5052, 0.6657], ["Ca", 0.3068, 0.6123, 0.6365], ["O", 0.9663, 0.4922, 0.556], ["O", 0.1963, 0.5668, 0.8083], ["O", 0.0058, 0.9352, 0.7177], ["Ca", 0.9849, 0.2678, 0.6388], ["Ca", 0.9523, 0.3267, 0.8897], ["O", 0.6308, 0.2562, 0.7151], ["O", 0.3359, 0.6744, 0.9687], ["O", 0.5112, 0.0211, 0.5551], ["Ca", 0.6243, 0.2765, 0.6416], ["Ca", 0.3384, 0.9301, 0.785], ["O", 0.3403, 0.1812, 0.9669], ["O", 0.5196, 0.9292, 0.907], ["Hf", 0.3939, 0.6729, 0.8166], ["O", 0.2954, 0.9463, 0.712], ["O", 0.6643, 0.824, 0.9679], ["Ca", 0.1433, 0.1884, 0.5792], ["O", 0.2069, 0.0196, 0.7604], ["O", 0.9966, 0.4939, 0.9709], ["Ca", 0.1614, 0.6275, 0.9425], ["Ca", 0.6082, 0.7567, 0.7445], ["Ca", 0.5281, 0.4059, 0.6936], ["O", 0.5274, 0.4873, 0.5543], ["O", 0.0079, 0.9937, 0.5554], ["O", 0.553, 0.3961, 0.6134], ["Ca", 0.1526, 0.1807, 0.9453], ["O", 0.1633, 0.3502, 0.9679], ["O", 0.8411, 0.1821, 0.9689], ["Ca", 0.3658, 0.8473, 0.5795], ["Ca", 0.6511, 0.6213, 0.6351], ["Ca", 0.5347, 0.3765, 0.943], ["O", 0.8531, 0.1445, 0.5548], ["O", 0.175, 0.2977, 0.8866], ["O", 0.1912, 0.3915, 0.614], ["Ca", 0.1003, 0.1401, 0.74], ["Ca", 0.428, 0.1717, 0.7408], ["Ca", 0.2844, 0.1341, 0.8886], ["O", 0.1991, 0.7503, 0.7593], ["O", 0.1619, 0.8215, 0.9665], ["O", 0.3078, 0.1665, 0.5541], ["O", 0.7387, 0.207, 0.8646], ["Hf", 0.8463, 0.3467, 0.9489], ["O", 0.6563, 0.3175, 0.556], ["O", 0.5285, 0.726, 0.6158], ["Ca", 0.4866, 0.651, 0.9448], ["Ca", 0.1887, 0.3705, 0.6902], ["O", 0.6274, 0.805, 0.5543], ["O", 0.2984, 0.2619, 0.7156], ["Ca", 0.7215, 0.5176, 0.5774], ["O", 0.4328, 0.8704, 0.8224], ["O", 0.0088, 0.6626, 0.7132], ["O", 0.6797, 0.3344, 0.9681], ["O", 0.2069, 0.073, 0.6119], ["Ca", 0.3731, 0.8099, 0.8747], ["Ca", 0.4689, 0.6108, 0.5773], ["O", 0.0847, 0.497, 0.667], ["Ca", 0.8103, 0.933, 0.5766], ["Ca", 0.3208, 0.2965, 0.635], ["Ca", 0.547, 0.7359, 0.6846], ["Ca", 0.9761, 0.8225, 0.9453], ["O", 0.969, 0.243, 0.7225], ["O", 0.4861, 0.2027, 0.9129], ["O", 0.5126, 0.0064, 0.9682], ["O", 0.3233, 0.6608, 0.5555], ["Ca", 0.6767, 0.9971, 0.9452], ["Ca", 0.9824, 0.6412, 0.6372], ["Ca", 0.641, 0.9532, 0.6341], ["O", 0.4744, 0.4989, 0.9111], ["O", 0.7733, 0.1941, 0.9183], ["O", 0.6265, 0.6321, 0.7136], ["Ca", 0.9733, 0.9519, 0.6359], ["O", 0.8197, 0.6455, 0.9677], ["O", 0.7575, 0.1762, 0.665], ["O", 0.8459, 0.6991, 0.5541], ["O", 0.4095, 0.4985, 0.6664], ["O", 0.493, 0.4997, 0.9698], ["O", 0.5444, 0.1087, 0.7711], ["O", 0.8667, 0.7256, 0.6128], ["O", 0.6425, 0.9404, 0.7175], ["Ca", 0.1319, 0.5004, 0.579], ["O", 0.1952, 0.8358, 0.5542], ["O", 0.9953, 0.0016, 0.9679], ["O", 0.4299, 0.049, 0.8662], ["O", 0.9573, 0.4762, 0.9195], ["O", 0.4517, 0.6663, 0.7799], ["Ca", 0.3445, 0.0077, 0.9443], ["Hf", 0.1275, 0.8457, 0.7347], ["Ca", 0.307, 0.9566, 0.6341], ["Ca", 0.5259, 0.0498, 0.6893], ["Ca", 0.1924, 0.7324, 0.6841], ["Ca", 0.7191, 0.1512, 0.7413], ["O", 0.5344, 0.0747, 0.6122], ["Ca", 0.4522, 0.1988, 0.583], ["Ca", 0.7074, 0.1689, 0.5772], ["O", 0.1764, 0.3599, 0.5545], ["O", 0.2735, 0.6175, 0.9023], ["Hf", 0.3388, 0.4964, 0.8868], ["O", 0.7626, 0.8437, 0.6644], ["O", 0.4181, 0.1698, 0.6636], ["O", 0.4183, 0.8357, 0.6647], ["Ca", 0.0385, 0.827, 0.5792], ["Ca", 0.8558, 0.0543, 0.6912], ["O", 0.0809, 0.1682, 0.6654], ["Ca", 0.2064, 0.561, 0.7674], ["Ca", 0.2023, 0.0636, 0.6857], ["O", 0.4098, 0.6152, 0.8532], ["Hf", 0.5963, 0.1283, 0.8945]]}, "definitions": "The barrier for holes is the channel's valence edge less the insulator's, and that for electrons is the insulator's conduction edge less the channel's. By our own rule, the glass's valence edge passes over one filled level for every 20 anions, which in oxides usually puts it 0.2 to 0.7 eV under the highest, and with nitrogen can put it further. Its conduction edge passes over up to as many empty levels that are spread over fewer than ten atoms.", "run_times": ["r²SCAN and HSE06 on the channel's crystal (8 atoms): 8 s on 16 vCPUs (Intel Xeon).", "melt, quench and vibrations of the glass with PET-MAD, 6 runs (109 atoms): 2,020 to 2,781 s each on 4 vCPUs (AMD EPYC).", "r²SCAN relaxation of the glass in the DFT code, 6 runs (109 atoms): 121 to 894 s each on 16 vCPUs (AMD EPYC).", "levels of the glass in the DFT code, once with HSE06 and twice with dielectric-dependent PBE0, 6 runs (109 atoms): 330 to 530 s each on 16 vCPUs (AMD EPYC).", "melt and quench of the insulator on the channel with PET-MAD, 10 runs (283 atoms): 723 to 1,580 s each on 16 vCPUs (AMD EPYC, Intel Xeon).", "r²SCAN relaxation of the stack in the DFT code, 10 runs (379 atoms): 249 to 815 s each on 16 vCPUs (AMD EPYC, Intel Xeon)."]}